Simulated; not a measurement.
{"formula": "Cd2PaPuO8", "space_group": "Cmmm", "property": "relaxed structure and formation energy", "method": {"name": "r²SCAN", "program": "dft", "known_error": "On compounds of Pa to Cm in our tests, with or without rVV10, it missed over 50 measured formation enthalpies by 0.07 to 0.08 eV per atom and 147 volumes by 2.2% on average."}, "notes": ["A learned potential took the relaxation's first steps, and DFT finished it. No distortion of lower symmetry was looked for, except any that an order of spins or orbitals brings, so the crystal may be unstable against one.", "The values with spin–orbit coupling rest on a further run, with no atom moved and the spins started along c. All the others leave it out. With Pa to Cm we haven't tested the coupling's effect on the formation energy against measurement, and it can differ much between functionals and between programs.", "The hull is built from a list of measured and predicted phases of these elements, in the same method. Most of those were relaxed by a learned potential and then loosely by DFT, which in a few left the potential's cell as it was.", "In our tests the cohesive energies of Th to Cm missed by up to 1 eV per atom.", "The density takes Pu's mass number as 244.", "A label such as O1 counts that element's sites, in the structure's order.", "Our list of phases has no other structure of this formula, so none was compared.", "Few compounds of Pa have been made, so a missing competing phase is likelier than usual.", "A partly filled 5f shell has several states in r²SCAN, and a calculation can end in one that is up to 0.1 eV per atom above the lowest, with another gap and another ranking of the magnetic orders.", "The moments on plutonium are the spins alone, without the orbital moment, which opposes the spin and is usually as large or larger. The real moments on plutonium, and their order, may be quite different, or they may vanish.", "Protactinium and plutonium have no stable isotopes, so this crystal is radioactive.", "Its gap is called direct or indirect in the zone of the magnetic cell, which is twice as large as the crystal's primitive cell and folds its bands. r²SCAN puts the filled 5f levels of plutonium too high and the empty ones too low, so the real gap may be much wider than r²SCAN's, as it was by 1.5 to 2 eV in our tests of three dioxides.", "With spin–orbit coupling a gap in r²SCAN is usually too narrow, so it needn't be nearer the real one than the gap without.", "r²SCAN can choose the wrong magnetic order, or give one to a crystal that really has none."], "values": {"formation_energy_eV_per_atom": -2.42, "energy_above_hull_meV_per_atom": 43, "cohesive_energy_eV_per_atom": 5.29, "band_gap_eV": 1.46, "gap_is_direct": false, "least_direct_gap_eV": 1.49, "density_g_per_cm3": 8.0, "volume_Å3_per_atom": 14.32, "magnetic_order": "antiferromagnetic", "kind_of_order_is_decided_in_this_method": true, "net_moment_μB_per_formula_unit": 0.0, "formation_energy_with_spin_orbit_eV_per_atom": -2.476, "band_gap_with_spin_orbit_eV": 1.22, "dimensions_of_bonding": 3, "is_polar": false, "nearest_neighbours_Å": {"Pu–O": 1.9, "Pa–O": 2.01, "Cd–O": 2.26}, "neighbours": {"Cd": "6 O (2 at 2.26, 2 at 2.27 and 2 at 2.34 Å) [CdO₆ octahedron, angles 78 to 100°]", "Pa": "6 O (2 at 2.01 and 4 at 2.30 Å, the nearest two 180° apart) [PaO₆ octahedron, uneven bonds, angles 68 to 112°]", "Pu": "6 O (2 at 1.90 and 4 at 2.06 Å) [PuO₆ octahedron, angles 77 to 103°]", "O1": "1 Pa at 2.01 Å and 2 Cd at 2.27 Å", "O2": "1 Pu at 1.90 Å and 2 Cd at 2.34 Å", "O3": "1 Pu at 2.06 Å, 1 Cd at 2.26 Å and 1 Pa at 2.30 Å"}, "shortest_distances_of_other_pairs_Å": {"Cd–Cd": 3.52, "Pa–Pu": 3.52, "Cd–Pa": 3.87, "Cd–Pu": 3.87}, "lowest_mixture_of_other_formulas": [{"formula": "CdPuO4", "space_group": "Cmmm", "share_of_atoms": 0.5, "formation_energy_eV_per_atom": -2.216, "structure_is_by_analogy": true}, {"formula": "CdPa2O6", "space_group": "Immm", "share_of_atoms": 0.375, "formation_energy_eV_per_atom": -3.33, "structure_is_by_analogy": true}, {"formula": "CdO", "space_group": "Fm-3m", "share_of_atoms": 0.083, "formation_energy_eV_per_atom": -1.257, "structure_is_from": "the Materials Project"}, {"formula": "O2", "space_group": "C2/m", "share_of_atoms": 0.042, "formation_energy_eV_per_atom": -0.028, "structure_is_from": "the Materials Project"}], "energy_above_that_mixture_meV_per_atom": 43}, "structure": {"cell": {"a": 6.889, "b": 7.08, "c": 7.047}, "sites": [["Cd", "4k", 0, 0, 0.2496], ["Pa", "2b", 0.5, 0, 0], ["Pu", "2c", 0.5, 0, 0.5], ["O", "4g", 0.2081, 0, 0], ["O", "4h", 0.2239, 0, 0.5], ["O", "8n", 0, 0.3191, 0.2706]], "relaxed_in": "r²SCAN", "before_relaxation": {"source": "a calculated one from the Alexandria database", "space_group": "Cmmm", "cell": {"a": 7.006, "b": 7.24, "c": 7.055}, "sites": [["Cd", "4k", 0, 0, 0.2494], ["Pa", "2b", 0.5, 0, 0], ["Pu", "2c", 0.5, 0, 0.5], ["O", "4g", 0.2099, 0, 0], ["O", "4h", 0.2228, 0, 0.5], ["O", "8n", 0, 0.3226, 0.2698]]}}, "notes_on_the_results": {"notes": ["The lowest orders that were compared lie within 1 meV per magnetic atom of each other, so in this method the crystal would order only below about 10 K, if at all, unless other pairs of spins couple more strongly.", "Through its 6 O, Cd shares edges with 2 Cd, and corners with 4 Pa and 4 Pu. Through its 6 O, Pa shares edges with 2 Pu, and corners with 8 Cd. Through its 6 O, Pu shares edges with 2 Pa, and corners with 8 Cd.", "The formation energy is relative to hcp Cd, tetragonal Pa, distorted δ-Pu (not its usual form, antiferromagnetic in r²SCAN, unlike the real metal) and O₂ molecules."]}, "run_times": {"relaxation_and_ground_state": ["The learned potential PET-OMat, first guess at the structure, which DFT may not use (12 atoms): 7 s on 4 vCPUs (Intel Xeon).", "r²SCAN single point, 8 runs: from 19 s (12 atoms, 72 k-points, light settings) to 2.2 min (12 atoms, 216 k-points, spin-polarised) on 4 vCPUs (Intel Xeon), summing to 8.2 min.", "r²SCAN single point, 10 runs (spin-polarised): from 10 s (24 atoms, 32 k-points, light settings) to 69 s (24 atoms, 128 k-points) on 16 vCPUs, summing to 5.2 min.", "r²SCAN relaxation (12 atoms, 72 k-points, spin-polarised, 8 steps): 27 s on 16 vCPUs (AMD EPYC).", "r²SCAN single point with band energies, 4 runs (24 atoms, spin-polarised): from 12 s (16 k-points, bands at 12 k-points) to 75 s (128 k-points, bands at 37 k-points) on 16 vCPUs, summing to 2.6 min.", "r²SCAN+SOC single point with band energies, 2 runs (24 atoms, 16 k-points): 1.7 min (bands at 12 k-points) and 44 min (with a search for the band edges over many further k-points) on 16 vCPUs.", "Together these used 15 vCPU-hours."]}}